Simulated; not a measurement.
{"formula": "LiPdO2", "space_group": "P-1", "property": "spin–orbit splittings at the band edges", "method": {"name": "r²SCAN with spin–orbit coupling", "program": "dft", "known_error": "In our tests on 11 semiconductors with no atom heavier than tellurium, r²SCAN's split-off energies were typically 5% under the measured ones (in Carrier and Wei, arXiv:cond-mat/0403409), while its gaps are usually too narrow, and its spin splittings have had only one test against measurement (Sakano et al., arXiv:1205.3005)."}, "notes": ["The bands, and so the gap, were made self-consistent with spin–orbit coupling, with no atom moved.", "The crystal has an inversion, which with time reversal keeps every level twofold, so no band's spins are split.", "Coordinates of k are in the reciprocal axes of the conventional cell."], "caution": "The crystal's structure or ground state is in some doubt; see the notes after the results.", "values": {"r²SCAN_gap_without_the_coupling_eV": 0.27, "r²SCAN_gap_with_the_coupling_eV": 0.26, "valence_top_at": "zone-boundary point k = (0.5, 0, 0.5)", "conduction_bottom_at": "near k = (−0.32, 0.42, 0.42)", "valence_spin_splitting_meV": 0, "valence_spin_splitting_coefficient_α_eV_Å": 0, "conduction_spin_splitting_meV": 0, "conduction_spin_splitting_coefficient_α_eV_Å": 0}, "structure": {"cell": {"a": 3.138, "b": 5.022, "c": 5.532, "alpha": 78.33, "beta": 77.57, "gamma": 90.32}, "sites": [["Li", "2i", 0.1893, 0.4874, 0.2096], ["Pd", "1a", 0, 0, 0], ["Pd", "1f", 0.5, 0, 0.5], ["O", "2i", 0.0494, 0.8201, 0.3544], ["O", "2i", 0.2994, 0.7155, 0.8213]], "relaxed_in": "r²SCAN", "starting_structure": "a calculated one from the Alexandria database"}, "ground_state": {"method": "r²SCAN", "program": "dft", "energy_above_hull_meV_per_atom": 94, "magnetic_order": "none"}, "notes_on_the_results": {"notes": ["Without the coupling, neither edge is a threefold level that lies clear of the other bands, so no split-off energy is given.", "The remaining notes are on the crystal's structure and ground state.", "In r²SCAN, a gap as narrow as this crystal's is often half the real one, or less."]}, "run_times": {"this_property": ["r²SCAN+SOC single point with band energies (8 atoms, 168 k-points, with a search for the band edges over many further k-points): 12 s on 16 vCPUs (Intel Xeon)."]}}